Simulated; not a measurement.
{"formula": "MgPt6Sb", "space_group": "P4/mmm", "property": "optical response and colour of a metal", "method": {"name": "r²SCAN", "program": "dft", "known_error": "In our tests on 21 metals, its reflectance near 633 nm missed the measured one by 4 percentage points in the median, but by 19 to 28 in copper, TiN and AuAl₂, and in an earlier test by 38 in VN."}, "notes": ["The spectrum is that of independent particles, without local fields or spin–orbit coupling. The free electrons' damping isn't calculated, but taken as 0.1 eV. The transitions between bands are smeared by 0.1 eV, and their lifetimes, which would smooth peaks and dips, are left out.", "A reflectance is a flat surface's at normal incidence, and the colour is that of its mirror reflection in daylight. They and ε are means over polarisations. The film is free-standing and has that mean ε, and the sunlight is AM1.5G. The sphere is far smaller than the wavelength, and a value for a range is a mean over photon energy.", "The lowest plasmon is taken as the first energy at which ε₁ rises through zero with an ε₂ under 2, or under 5 if that zero is sharp. The strongest peak of energy loss can lie far higher. Over 8 eV ε₁ often grazes zero, so the plasmon can be many eV wide, and another zero could have counted. Its energy hasn't been tested against measurement."], "values": {"unscreened_plasma_energy_of_free_electrons_eV": 3.38, "polarisation_of_plasmon_and_onset": "none, as they are those of the mean ε", "lowest_plasmon_eV": 23.27, "interband_onset_eV": null, "reflectance_percent": {"450 nm": 59, "550 nm": 67, "633 nm": 60, "650 nm": 60}, "permittivity_at_633_nm": {"ε1": 16, "ε2": 40}, "interband_ε2": {"0.5 eV": 13, "0.75 eV": 21, "1 eV": 38, "1.25 eV": 34, "1.5 eV": 28, "2 eV": 42, "3 eV": 19, "5 eV": 7.9}, "colour_CIELAB": {"L*": 84, "a*": -5, "b*": 4, "C*": 7}, "sunlight_absorbed_by_an_opaque_piece_percent": 41, "daylight_through_a_10_nm_film_percent": 10, "width_of_hyperbolic_range_eV": 0.0, "absorption_of_a_small_sphere_in_water_um2_per_um3": {"400 to 700 nm": 9.7, "700 to 1350 nm": 3.0}, "mean_interband_ε2_from_800_to_2500_nm": 28}, "structure": {"cell": {"a": 5.619, "c": 4.003}, "sites": [["Mg", "1a", 0, 0, 0], ["Pt", "2f", 0, 0.5, 0], ["Pt", "4k", 0.2454, 0.2454, 0.5], ["Sb", "1c", 0.5, 0.5, 0]], "relaxed_in": "r²SCAN", "starting_structure": "a guess, made by putting other elements into another crystal's structure, and relaxing or resizing it with learned potentials"}, "ground_state": {"method": "r²SCAN", "program": "dft", "energy_above_hull_meV_per_atom": 29, "magnetic_order": "none"}, "notes_on_the_results": {"notes": ["The mean ε₁ first rises through zero at 0.54 eV, but with an ε₂ of 19 that is too damped to count as a plasmon. The lowest zero that is sharp, or has little loss, is the plasmon at 23.27 eV.", "Up to 8 eV, the mean ε₂ of the transitions between bands has local peaks of 40 at 1.1 eV and 46 at 2.1 eV. It is already over 1 at 0.3 eV, the lowest energy that is looked at, so no onset is given. A clear window, in which it stays under 1 just above the plasmon, is looked for only where the plasmon lies under 5 eV.", "At 633 nm, depending on the polarisation, it reflects 62% across c and 57% along c, a contrast of 5 points.", "The absorption of a small sphere of it in water has no strong, clear peak between 0.5 and 5 eV, but rises to 65 μm² per μm³ by 5 eV. The sphere's plasmon needs ε₁ near −3.5 and a small ε₂.", "From 6.55 eV to 7.02 eV, ε₁ is negative for one polarisation and positive for another, and that is the widest of several such stretches. But to count as hyperbolic it has to be larger in size than ε₂ in both, and no such range is 0.05 eV wide. Within that stretch it comes nearest at 6.94 eV, where ε is −0.76 + 6.9i across c and 0.92 + 8.0i along c."]}, "run_times": {"this_property": ["r²SCAN single point with independent-particle optics (8 atoms, 448 k-points, 112-point k-mesh for the optics, 137 bands, k·p interpolation between the k-points): 1.8 min on 4 vCPUs (Intel Xeon)."]}}